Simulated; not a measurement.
{"material": "amorphous SiO₂/largely crystalline HfO₂ with an oxide layer of Sm, at 10.9×10¹⁴ cations/cm²", "family": "thinner and thicker dipole layers between amorphous silica and largely crystalline hafnia", "design": {"dopant": "Sm", "codopant": null, "share": 50, "cations": 12}, "added_cations_1e14_per_cm2": {"Sm": 10.88}, "method": "Learned potentials made this structure. NEP89 quenched the two films, and PET-MAD relaxed them, and then, with every mass set to 25 u, melted the middle of the stack at 5000 K, held it at 3200 K for 4.5 ps, cooled it to 1400 K in 9 ps and then to 100 K, and relaxed it. r²SCAN in our DFT code at 500 eV (PAW, Γ point, dipole correction) then relaxed it for up to 12 steps, towards 0.12 eV/Å. Atoms tagged 0 stayed where the potentials put them, and those tagged 2 moved as one body. The undoped stacks' and crystalline oxides' values were calculated beforehand in our DFT code, with the same PAW files. A threshold shift is the vacuum step of a blank, which is the same stack with a layer of HfO₂, less this stack's. The learned potential is poor for open 4f shells, so it melted Y in place of Sm, and only the DFT relaxation tells the two apart. There Sm is trivalent, with its 4f electrons held in the core, so their levels are left out of the gap. The blank's layer has as many cations as this one. What HSE06 adds to the blank is taken from a blank with eight. No cell was tested for whether bonds still join the silica to the hafnia.", "check_against_measurements": "At this dose the method failed its check. With La, Al and Y, mean shifts from the blank were 0.37 V off, where predicting no shift gives 0.29, though the three came out in the measured order. From the stack with no layer, which wasn't the check's zero, they were 0.20 V off. The measured values were interpolated or scaled from other doses, and the other elements and quantities are unchecked at this one. No measured shift was compared for Sm.", "limits": "There is no silicon channel, gate metal or fixed charge, and the layer was put at the interface by hand. The potentials have no explicit long-range electrostatics. PET-MAD's energies favour large dipoles more than r²SCAN's do, so it probably exaggerates differences between layers. The slab's free faces can set its gap. The melt's height is fixed by an assumed volume for each oxide, which the added thickness mostly repeats.", "note": "This is one small glass. Its step scatters from glass to glass by 0.6 to 1.2 V, depending on the layer, so only the mean of many is a prediction. A state's shares are as our DFT code divides it among the atoms, and another division would give other shares.", "caution": "Some of these results are doubtful; see the notes after them.", "zero_of_the_shifts": "The blank only adds HfO₂ to HfO₂, which should shift nothing, yet its vacuum step lies 0.41 ± 0.05 V from that of the stack with no layer, for an unknown cause. So the zero of these shifts is unsure by about that much, and those from the blank were mostly more negative than the measured ones.", "threshold_shift_of_all_cells_V": {"mean": -0.687, "standard_error": 0.083, "cells": 125, "mean_from_the_stack_with_no_layer": -0.275}, "r2SCAN": {"vacuum_step_hafnia_less_silica_eV": -1.552, "slab_gap_eV": 4.034, "highest_filled_state_shares": {"O": 0.95, "Si": 0.02, "Hf": 0.0, "Sm": 0.03}, "lowest_empty_state_shares": {"O": 0.39, "Si": 0.0, "Hf": 0.6, "Sm": 0.0}, "threshold_shift_V": 0.153, "largest_force_left_eV_per_angstrom": 0.108, "dopants": {"Sm": {"effective_coordination_number": 5.53, "oxygen_bond_angstrom": 2.329, "share_of_its_oxygens_on_Si": 0.46, "share_of_its_oxygens_on_Hf": 0.49}}, "Si_O_Si_bridges": 40, "oxygens_on_one_Si": 16, "O_O_bonds": 0}, "structure_from_the_learned_potentials": {"cell_angstrom": [10.5, 10.5, 31.0], "elements": "O Si O O O Si Si Si Si O O Si O O Si O O Si O O O Si O O O O O Si Si Si O O O O O Si O Si O Si O O O Si Si O O O Si Si O O Si O Si O O O O O O Si O O Si O O O O O O Si Hf O O Hf O Hf O Hf O O Hf O Hf O O O O O Hf Hf Hf O O Hf O O O Hf O Hf O Hf O O O O Hf Hf Hf Hf O Hf O O O Hf O O O O O Hf O Hf O O O O Hf O O O O Hf O O O O O Hf O O O O O O O O O Sm Sm O Sm Sm O Sm Sm Sm O O O O Sm Sm Sm O Sm O O Sm O O", "tags": "000101101000011110101101111000110100010111000001100111101000011001010111222211211122221111112221221122221111221112222112212122111112211121222211111111111111111111111111111111", "positions_angstrom": [[9.705, 2.914, 5.372], [5.353, 4.503, 6.783], [2.316, 9.972, 5.897], [5.897, 3.576, 10.736], [0.91, 6.389, 7.713], [9.876, 7.366, 13.447], [8.751, 7.612, 17.924], [0.956, 6.766, 6.114], [7.551, 8.722, 12.232], [6.154, 0.969, 7.979], [7.594, 1.298, 5.811], [10.492, 2.656, 8.523], [0.578, 3.699, 7.427], [9.46, 7.111, 10.091], [4.536, 2.608, 10.928], [9.931, 5.856, 13.948], [2.532, 10.497, 10.348], [9.18, 1.547, 6.149], [5.075, 10.065, 10.217], [6.654, 5.392, 6.404], [1.955, 5.572, 15.395], [3.867, 10.329, 11.344], [1.204, 1.643, 8.901], [2.737, 2.314, 14.47], [6.754, 6.062, 10.278], [4.43, 1.304, 11.908], [8.831, 3.674, 12.218], [7.882, 5.614, 7.409], [3.874, 9.891, 6.434], [2.011, 6.292, 8.899], [8.573, 9.894, 12.594], [3.433, 3.572, 11.615], [5.508, 2.968, 6.266], [6.142, 8.586, 12.941], [10.183, 0.298, 5.8], [0.75, 9.684, 6.363], [4.953, 0.424, 5.731], [0.201, 8.037, 10.579], [9.308, 1.839, 7.748], [2.358, 4.804, 11.427], [0.174, 9.691, 10.388], [2.991, 5.887, 12.45], [0.666, 5.363, 5.291], [6.073, 1.426, 6.413], [3.725, 6.947, 6.596], [9.153, 5.271, 6.565], [5.13, 4.514, 8.404], [2.296, 5.005, 9.8], [10.21, 3.196, 11.558], [10.303, 4.247, 6.106], [4.221, 5.457, 6.139], [10.015, 3.291, 9.911], [1.236, 0.049, 9.364], [8.336, 7.312, 12.813], [6.331, 4.623, 9.552], [3.804, 10.355, 7.998], [0.91, 4.301, 11.914], [2.442, 7.147, 5.66], [4.506, 8.368, 6.359], [0.769, 9.697, 7.996], [0.193, 8.203, 5.897], [7.856, 7.217, 9.734], [7.223, 7.56, 17.344], [7.91, 7.113, 8.06], [4.909, 0.551, 8.948], [0.32, 7.932, 12.206], [7.689, 4.542, 8.631], [4.316, 1.994, 9.45], [3.37, 6.848, 8.192], [3.488, 9.27, 12.461], [1.552, 7.443, 9.961], [1.751, 1.728, 15.573], [0.854, 6.586, 25.271], [0.846, 2.584, 23.703], [0.854, 5.109, 23.887], [4.352, 1.332, 25.283], [6.047, 1.233, 21.75], [2.623, 10.248, 20.482], [2.604, 5.436, 25.703], [2.516, 4.836, 20.261], [5.611, 0.138, 18.028], [7.858, 9.442, 20.068], [6.102, 3.995, 24.177], [6.104, 0.184, 25.709], [0.851, 1.329, 25.283], [7.85, 10.363, 23.889], [2.572, 1.07, 21.988], [4.151, 3.534, 19.86], [9.578, 3.736, 22.046], [9.465, 6.523, 21.787], [4.33, 2.37, 21.608], [0.752, 2.242, 21.648], [7.853, 6.585, 25.274], [4.349, 7.833, 23.695], [0.852, 10.364, 23.881], [9.693, 5.111, 20.27], [2.601, 2.626, 25.657], [7.848, 2.585, 23.697], [2.562, 8.002, 17.288], [9.689, 10.462, 19.647], [6.105, 7.875, 25.651], [7.852, 1.334, 25.281], [4.353, 10.36, 23.894], [2.602, 3.994, 24.181], [0.764, 3.654, 20.22], [9.48, 9.116, 18.005], [2.599, 3.694, 22.03], [5.996, 3.752, 21.96], [6.102, 9.247, 24.179], [9.602, 9.25, 24.167], [6.103, 0.025, 20.071], [3.09, 6.027, 16.953], [8.748, 6.892, 19.43], [4.353, 6.58, 25.278], [2.596, 7.878, 25.648], [9.595, 2.63, 25.659], [7.848, 7.835, 23.688], [0.651, 7.807, 21.592], [9.624, 9.071, 22.042], [9.604, 5.44, 25.701], [4.352, 5.109, 23.888], [1.054, 0.286, 15.198], [9.603, 7.88, 25.638], [4.614, 7.776, 21.578], [4.349, 2.581, 23.698], [2.601, 9.246, 24.173], [4.879, 6.308, 18.17], [4.225, 4.367, 16.233], [7.912, 4.095, 20.084], [6.35, 6.725, 21.133], [7.945, 7.895, 21.45], [9.604, 0.186, 25.699], [6.103, 5.434, 25.702], [1.197, 1.109, 19.861], [4.402, 8.995, 19.953], [7.741, 2.554, 21.504], [2.598, 0.183, 25.702], [3.875, 6.096, 20.89], [7.852, 5.112, 23.886], [0.855, 7.834, 23.684], [6.099, 2.626, 25.652], [9.601, 3.997, 24.182], [6.162, 9.085, 22.033], [2.623, 8.741, 21.968], [9.488, 1.263, 21.317], [4.15, 1.057, 19.951], [0.855, 9.166, 20.062], [9.666, 1.332, 18.224], [10.257, 8.492, 14.526], [0.187, 1.744, 12.057], [6.17, 3.732, 17.899], [7.818, 5.043, 13.403], [4.533, 2.229, 17.929], [4.607, 7.271, 15.674], [5.814, 5.051, 19.821], [8.142, 2.946, 18.024], [1.059, 6.24, 20.407], [6.122, 5.484, 16.248], [3.47, 4.287, 14.206], [0.934, 2.683, 18.2], [2.575, 1.584, 17.057], [8.061, 4.512, 15.603], [0.591, 2.846, 16.0], [7.423, 8.519, 10.577], [4.448, 7.472, 13.418], [0.122, 10.352, 12.965], [10.281, 4.983, 15.936], [9.797, 4.33, 18.201], [0.67, 8.822, 16.482], [5.637, 5.354, 13.937], [2.249, 4.715, 18.262], [5.04, 8.443, 17.525], [9.878, 6.931, 16.94], [7.361, 1.595, 19.668]]}, "structure_after_r2SCAN": {"cell_angstrom": [10.5, 10.5, 31.0], "elements": "O Si O O O Si Si Si Si O O Si O O Si O O Si O O O Si O O O O O Si Si Si O O O O O Si O Si O Si O O O Si Si O O O Si Si O O Si O Si O O O O O O Si O O Si O O O O O O Si Hf O O Hf O Hf O Hf O O Hf O Hf O O O O O Hf Hf Hf O O Hf O O O Hf O Hf O Hf O O O O Hf Hf Hf Hf O Hf O O O Hf O O O O O Hf O Hf O O O O Hf O O O O Hf O O O O O Hf O O O O O O O O O Sm Sm O Sm Sm O Sm Sm Sm O O O O Sm Sm Sm O Sm O O Sm O O", "tags": "000101101000011110101101111000110100010111000001100111101000011001010111222211211122221111112221221122221111221112222112212122111112211121222211111111111111111111111111111111", "positions_angstrom": [[9.705, 2.914, 5.372], [5.353, 4.503, 6.783], [2.316, 9.972, 5.897], [5.893, 3.618, 10.752], [0.91, 6.389, 7.713], [9.673, 7.439, 13.369], [8.31, 7.843, 17.875], [0.956, 6.766, 6.114], [7.423, 8.86, 12.086], [6.154, 0.969, 7.979], [7.594, 1.298, 5.811], [10.492, 2.656, 8.523], [0.578, 3.699, 7.427], [9.438, 7.104, 10.087], [4.525, 2.652, 10.897], [9.678, 5.911, 13.806], [2.51, 10.552, 10.315], [9.18, 1.547, 6.149], [5.02, 10.095, 10.251], [6.654, 5.392, 6.404], [1.7, 5.855, 15.239], [3.8, 10.433, 11.35], [1.204, 1.643, 8.901], [2.547, 2.325, 14.423], [6.76, 6.074, 10.285], [4.424, 1.38, 11.908], [8.78, 3.637, 12.147], [7.882, 5.614, 7.409], [3.874, 9.891, 6.434], [2.011, 6.292, 8.899], [8.462, 10.008, 12.453], [3.39, 3.607, 11.525], [5.508, 2.968, 6.266], [5.966, 8.774, 12.702], [10.183, 0.298, 5.8], [0.75, 9.684, 6.363], [4.953, 0.424, 5.731], [0.183, 8.024, 10.561], [9.308, 1.839, 7.748], [2.292, 4.802, 11.3], [0.17, 9.668, 10.355], [2.879, 5.972, 12.229], [0.666, 5.363, 5.291], [6.073, 1.426, 6.413], [3.725, 6.947, 6.596], [9.153, 5.271, 6.565], [5.13, 4.514, 8.404], [2.222, 4.93, 9.682], [10.171, 3.23, 11.487], [10.303, 4.247, 6.106], [4.221, 5.457, 6.139], [9.997, 3.375, 9.852], [1.217, 0.056, 9.35], [8.149, 7.445, 12.711], [6.332, 4.64, 9.544], [3.804, 10.355, 7.998], [0.871, 4.324, 11.884], [2.442, 7.147, 5.66], [4.506, 8.368, 6.359], [0.769, 9.697, 7.996], [0.193, 8.203, 5.897], [7.846, 7.24, 9.709], [6.83, 7.812, 17.2], [7.91, 7.113, 8.06], [4.909, 0.551, 8.948], [0.222, 7.933, 12.188], [7.689, 4.542, 8.631], [4.336, 2.012, 9.429], [3.37, 6.848, 8.192], [3.253, 9.492, 12.51], [1.549, 7.415, 9.986], [1.472, 1.842, 15.492], [0.453, 6.957, 25.193], [0.444, 2.955, 23.625], [0.453, 5.48, 23.809], [3.951, 1.703, 25.206], [5.652, 1.598, 21.676], [2.245, 10.59, 20.444], [2.202, 5.806, 25.626], [2.126, 5.193, 20.156], [5.293, 0.5, 17.974], [7.433, 9.718, 20.026], [5.7, 4.366, 24.099], [5.703, 0.554, 25.632], [0.449, 1.7, 25.205], [7.449, 10.733, 23.811], [2.2, 1.421, 21.95], [3.732, 3.867, 19.768], [9.201, 4.09, 21.979], [9.072, 6.873, 21.691], [3.93, 2.733, 21.538], [0.366, 2.582, 21.596], [7.451, 6.956, 25.196], [3.947, 8.204, 23.618], [0.451, 10.735, 23.804], [9.299, 5.396, 20.193], [2.2, 2.996, 25.58], [7.446, 2.956, 23.62], [2.261, 8.259, 17.198], [9.276, 10.716, 19.64], [5.703, 8.246, 25.573], [7.45, 1.704, 25.204], [3.952, 10.731, 23.817], [2.201, 4.364, 24.104], [0.403, 3.978, 20.166], [9.017, 9.33, 18.036], [2.214, 4.073, 21.956], [5.599, 4.102, 21.893], [5.7, 9.618, 24.101], [9.2, 9.62, 24.09], [5.717, 0.36, 20.029], [2.797, 6.294, 16.836], [8.204, 7.084, 19.351], [3.951, 6.951, 25.201], [2.194, 8.249, 25.571], [9.193, 3.0, 25.582], [7.446, 8.206, 23.611], [0.26, 8.132, 21.506], [9.24, 9.421, 21.942], [9.202, 5.811, 25.623], [3.95, 5.48, 23.81], [0.726, 0.44, 15.106], [9.201, 8.251, 25.561], [4.201, 8.127, 21.519], [3.947, 2.952, 23.62], [2.199, 9.617, 24.096], [4.475, 6.607, 18.099], [3.882, 4.554, 16.21], [7.566, 4.34, 20.011], [5.928, 7.077, 21.186], [7.533, 8.216, 21.415], [9.202, 0.556, 25.621], [5.701, 5.804, 25.624], [0.787, 1.396, 19.876], [4.003, 9.32, 19.873], [7.364, 2.865, 21.423], [2.196, 0.554, 25.624], [3.449, 6.463, 20.824], [7.45, 5.483, 23.808], [0.453, 8.205, 23.607], [5.698, 2.997, 25.575], [9.199, 4.368, 24.105], [5.736, 9.465, 21.966], [2.219, 9.101, 21.91], [9.097, 1.603, 21.278], [3.762, 1.381, 19.908], [0.481, 9.455, 19.96], [9.364, 1.474, 18.13], [10.032, 8.53, 14.483], [0.21, 1.785, 11.886], [5.86, 4.077, 17.83], [7.581, 5.052, 13.224], [4.19, 2.551, 17.805], [4.285, 7.461, 15.554], [5.486, 5.393, 19.767], [7.812, 3.125, 17.775], [0.645, 6.564, 20.316], [5.872, 5.741, 16.154], [3.151, 4.41, 14.119], [0.637, 2.903, 18.145], [2.221, 1.641, 16.987], [7.799, 4.563, 15.515], [0.358, 3.017, 15.856], [7.384, 8.591, 10.432], [4.238, 7.59, 13.291], [0.101, 10.391, 12.876], [10.037, 5.213, 15.898], [9.44, 4.559, 18.141], [0.295, 9.097, 16.518], [5.375, 5.454, 13.863], [1.834, 5.061, 18.137], [4.634, 8.792, 17.427], [9.459, 7.167, 16.927], [7.035, 1.853, 19.612]]}, "notes_on_the_results": {"known_limit": "Where our DFT code holds a lanthanide's 4f shell in the core, it uses pslibrary's PAW files with an added f projector. That projector was set by agreement with VASP, so a repeat in VASP isn't wholly independent. "}, "run_times": ["melt and quench of 2 cells with the learned potential PET-MAD, 64 runs (174 atoms): 2,109 to 6,602 s each on 4 vCPUs (AMD EPYC, Intel Xeon).", "r²SCAN relaxation in our DFT code, 126 runs (174 atoms): 210 to 1,578 s each on 16 vCPUs (AMD EPYC, Intel Xeon).", "HSE06 single point in our DFT code, 4 runs (174 atoms): 785 to 1,140 s each on 16 vCPUs (AMD EPYC, Intel Xeon)."]}